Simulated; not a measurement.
{"formula": "In(HF2)F2", "space_group": "C2/c", "property": "band gap", "method": {"name": "HSE06, without phonons or spin–orbit coupling, but for the values that name the coupling", "program": "dft"}, "caution": "The crystal's structure or ground state is in some doubt; see the notes after the results.", "values": {"band_gap_eV": 6.65, "gap_type": "direct", "valence_top_at": "Γ", "conduction_bottom_at": "Γ", "least_direct_gap_eV": 6.65, "band_gap_with_spin_orbit_eV": 6.65}, "structure": {"cell": {"a": 5.371, "b": 11.937, "c": 5.314, "beta": 125.44}, "sites": [["In", "4e", 0, 0.0816, 0.25], ["H", "4e", 0, 0.6905, 0.25], ["F", "8f", 0.2368, 0.0542, 0.7219], ["F", "8f", 0.196, 0.3039, 0.7239]], "relaxed_in": "r²SCAN+rVV10", "starting_structure": "a calculated one from the Alexandria database"}, "ground_state": {"method": "r²SCAN+rVV10", "program": "dft", "energy_above_hull_meV_per_atom": 68, "band_gap_eV": 5.14, "magnetic_order": "none"}, "notes_on_the_results": {"notes": ["Spin–orbit coupling doesn't change the gap in r²SCAN on this structure, and so is taken not to change HSE06's.", "The remaining notes are on the crystal's structure and ground state.", "The crystal's relaxation moved far from the starting structure."], "on_the_method": {"known_error": "In our tests on 19 halides to which it gave over 6 eV, HSE06 was 2 eV narrower than the measured gap on average."}}, "run_times": {"this_property": ["HSE06 single point with band energies (12 atoms, 40 k-points, bands at 7 k-points): 19 s on 16 vCPUs (Intel Xeon).", "r²SCAN single point, 2 runs (12 atoms): 7 s (72 k-points) and 20 s (325 k-points) on 4 vCPUs (Intel Xeon).", "r²SCAN single point with band energies (12 atoms, 72 k-points, bands at 124 k-points): 4 s on 16 vCPUs (Intel Xeon).", "r²SCAN single point with band energies (12 atoms, 72 k-points, bands at 43 k-points): 11 s on 4 vCPUs (Intel Xeon).", "r²SCAN+SOC single point with band energies (12 atoms, 72 k-points, with a search for the band edges over many further k-points): 10 s on 16 vCPUs (Intel Xeon).", "Together these used 11 vCPU-minutes.", "Of these, the runs added for a study of the band edges with spin–orbit coupling (methods run: r²SCAN, r²SCAN+SOC) used 6.3 vCPU-minutes.", "A calculation may also rest on runs that weren't added for it."]}}